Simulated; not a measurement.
{"formula": "Ba2CaUO6", "space_group": "C2/m", "property": "point defect", "of": {"defect": "Ba vacancy"}, "method": {"name": "HSE06 supercell at one k-point, with the atoms held where r²SCAN left them after a search in PBEsol, and corrected for its size", "program": "VASP 6.6.1, with our DFT code for the band gap and the permittivities, and pydefect 0.10.1 for the correction"}, "notes": ["Charges from +2 to −2 were calculated, in a supercell of 60 atoms whose images lie 10.6 Å apart. There, at one mean-value k-point, away from Γ, VASP relaxed 34 defect structures with PBEsol, and then, with r²SCAN, the best at each charge that the defect held. A relaxation stops, often at its first step in the second functional, once it is predicted to gain under 4 meV more in the first or 8 meV in the second, and that gain is counted. One that runs out of steps may have up to 50 meV left. The size correction (after Kumagai and Oba) uses a static permittivity of 14.0 to 19.5 by axis.", "Only the nearest neighbours are listed, so longer bonds may be left out.", "The remaining notes are on the crystal's structure and ground state.", "Where empty 5f levels set the gap, that in r²SCAN can be far narrower than a hybrid functional's, and we haven't tested it against measurement.", "With spin–orbit coupling a gap in r²SCAN is usually too narrow, so it needn't be nearer the real one than the gap without."], "caution": "Some of these results are doubtful; see the notes after them.", "structure": {"cell": {"a": 10.617, "b": 6.117, "c": 6.193, "beta": 125.52}, "sites": [["Ba", "4i", 0.2502, 0, 0.7431], ["Ca", "2a", 0, 0, 0], ["U", "2d", 0, 0.5, 0.5], ["O", "4i", 0.2652, 0, 0.1902], ["O", "8j", 0.0413, 0.2621, 0.3063]], "relaxed_in": "r²SCAN", "starting_structure": "a calculated one from the Alexandria database"}, "values": {"host_band_gap_eV": 4.11, "stable_charges": null, "transition_levels": [{"charges": "+1/-2", "above_valence_band_eV": null, "below_conduction_band_eV": null}]}, "ground_state": {"method": "r²SCAN", "program": "our DFT code", "energy_above_hull_meV_per_atom": 0, "magnetic_order": "none"}, "notes_on_the_results": {"notes": ["VASP then ran HSE06 on four of the defect's structures and on the perfect cell, with the atoms held. Those are the states that were stable in r²SCAN or might become so, and the hybrid hasn't tested any other charge. The valence-band top is the perfect cell's highest level, moved by r²SCAN's step from its k-point to the true top, and the gap of 4.1 eV is HSE06's by our DFT code. These values leave out spin–orbit coupling, which narrows the ground state's gap by 0.29 eV.", "As the Fermi level rises through the gap, the defect's charge seems to go from +1 to −2. (+1/−2) isn't settled: at a charge of −1, the search for a trapped hole found only one that has at most a quarter of its orbital on any one atom, and whose depth this method can't give. Such a carrier can still be a small polaron that one atom shares with its neighbours. By r²SCAN or r²SCAN+rVV10, with the self-interaction taken out, most that we examined had over two thirds of their orbital on seven atoms. Whatever that state's energy, the charges 0 and −2 cross 0.90 eV above the valence-band top and 3.21 eV below the conduction-band bottom. The charge of +1 may not be stable at all, since the state at a charge of −1 may lie lower.", "Counting from the valence-band top, the study from r²SCAN's energies, in the same gap, has (+1/−2) unsettled at 0.86 eV. Not all of that study's levels are settled.", "At a charge of −2, its 7 nearest O (at first 2.68 to 3.10 Å away) move about 0.25 Å outwards. At a charge of +1, with one unpaired electron and 91% of the atoms' spin on two O, one O atom nearby moves 1.0 Å towards the site, and then has 1 O at 1.35 Å, while one other O atom moves 1.0 Å towards the site.", "At a charge of +1, HSE06 leaves a force of 1.8 eV/Å, net of any in the perfect cell, on an atom, so that state might gain up to some tenths of an eV by relaxing.", "At a charge of +2 and 0 at least one starting structure didn't settle, or rearranged the whole cell, and is left out. At a charge of 0 or above, the vacancy's holes can bond the anions around it in many ways. So further starting structures brought those anions together, or moved one towards the empty site. The most promising new structures, if any, were also relaxed in r²SCAN, and count where it finds them clearly lower. A still lower one isn't ruled out. Much of the conduction-band bottom lies on U, whose 5f levels r²SCAN misplaces, so the defect's levels are less sure than usual.", "These further numbers aren't settled. By HSE06's own states, at +2, +1, 0 and −2, (+1/−2) lies 0.93 eV above the valence-band top.", "HSE06 often makes so wide a gap too narrow, by a few tenths of an eV or, in the widest, by over 2 eV, so levels may lie further from one edge or both than is given, and one just inside the true gap may be missed.", "Another form of this crystal is 1 meV per atom lower, so this one may be unstable to a distortion that this supercell can't hold."], "on_the_method": {"known_error": "This sort of defect wasn't checked systematically, but donors' levels deeper than 0.1 eV were 0.3 eV from measured ones on average, and anion vacancies' 0.5 eV."}}, "run_times": {"this_property": ["Our DFT code, r²SCAN single point (10 atoms, 60 k-points): 7 s on 4 vCPUs (Intel Xeon).", "Our DFT code, HSE06 single point with band energies (10 atoms, 60 k-points, bands at 7 k-points): 62 s on 16 vCPUs (Intel Xeon).", "Our DFT code, r²SCAN single point with band energies (10 atoms, 5×5×5 k-mesh, bands at 4 k-points): 13 s on 4 vCPUs (Intel Xeon).", "Our DFT code, r²SCAN DFPT Γ-point phonons, permittivity and Born charges with their ground state (10 atoms, 108 k-points, 288-point k-mesh for the field's response in a reduced basis, 768-point k-mesh for the sum of the electric susceptibility): 11 min on 16 vCPUs (Intel Xeon).", "pydefect, finite-size charge corrections, 41 runs: 2 to 6 s each on 4 vCPUs (AMD EPYC), summing to 2.0 min.", "Its runs, timed or not, include those on the perfect crystal, and the semilocal search for the defect's structures."]}}